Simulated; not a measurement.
{"formula": "EuOs4Sb12", "space_group": "Im-3", "property": "relaxed structure and ground state", "method": {"name": "PBE+D3", "program": "dft", "in_general": "The crystal is relaxed with density functional theory in a plane-wave PAW code, using PBE+D3, with spin. That is PBE, a GGA functional, with the D3(BJ) correction for dispersion forces. DFT starts from a learned potential's guess (PET-MAD or PET-OMat) where that lies near the starting structure, and from the starting structure too where the guess goes far. A few collinear magnetic orders are tried wherever a moment survives, and the relaxation keeps the starting symmetry unless such an order lowers it. All this is at 0 K, for perfectly ordered crystals, without zero-point energy, spin–orbit coupling or a Hubbard U."}, "notes": ["Eu's 4f electrons are in the valence. Functionals often place such levels poorly, and we haven't tested PBE+D3 on them."], "values": {"volume_Å3_per_atom": 23.84, "density_g_per_cm3": 9.73, "formation_energy_eV_per_atom": -0.165, "band_gap_eV": 0.0, "magnetic_order": "ferromagnetic", "net_spin_moment_μB_per_formula_unit": 6.18, "largest_atomic_spin_moment_μB": 6.79}, "structure": {"cell": {"a": 9.324}, "sites": [["Eu", "2a", 0, 0, 0], ["Os", "8c", 0.25, 0.25, 0.25], ["Sb", "24g", 0, 0.1567, 0.3413]], "relaxed_in": "PBE+D3", "starting_structure": "a calculated one from the Materials Project", "before_relaxation": {"space_group": "Im-3", "cell": {"a": 9.659}, "sites": [["Eu", "2a", 0, 0, 0], ["Os", "8c", 0.25, 0.25, 0.25], ["Sb", "24g", 0, 0.1569, 0.3396]]}}, "notes_on_the_results": {"notes": ["Relaxed EuOs₄Sb₁₂: space group Im-3, 17 atoms in the primitive cell, 23.84 Å³ per atom, 9.73 g/cm³", "Neighbours: Eu has 12 Sb at 3.50 Å [distorted icosahedron]. Os has 6 Sb at 2.63 Å [octahedron, angles 84 to 96°]. Sb has 2 Os at 2.63 Å (125° apart), 2 Sb at 2.92 and 2.96 Å and 1 Eu at 3.50 Å.", "Formation energy: −0.165 eV per atom, from bcc Eu (space group Im-3m, antiferromagnetic in PBE+D3), hcp Os (space group P6_3/mmc) and rhombohedral Sb (space group R-3m).", "Magnetism: ferromagnetic, with a net moment of 6.18 μB per formula unit (μ₀M = 0.178 T). The moments within atomic spheres, whose radii are about 0.4 of each atom's shortest bond and so grow with it, are Eu 6.79, Os −0.07 μB.", "This is the lowest state found from three collinear starts. On the structure relaxed from parallel spins, rougher runs with fewer k-points give the states these energies in meV per Eu, by the share of Eu–Eu pairs that are opposed: parallel, 0; all at 8.07 Å, +7.2; half at 8.07 Å, +10.5. With the full k-points, and relaxed only where that promised a gain, the best other state lies 7.4 meV per Eu higher.", "Band gap (PBE+D3): none, so it is a metal. The density of states at the Fermi level, averaged over about 0.1 eV, is 0.86 per eV per atom. Its spin polarisation is 25%, in favour of the majority spin."]}, "run_times": {"this_calculation": ["PBE+D3 single point, 5 runs (17 atoms, spin-polarised): from 10 s (3×3×3 k-mesh) to 24 s (6×6×6 k-mesh) on 4 vCPUs, summing to 90 s.", "PBE+D3 single point, 3 runs (34 atoms, spin-polarised): from 22 s (54 k-points, light settings) to 35 s (64 k-points, light settings) on 16 vCPUs (AMD EPYC), summing to 83 s.", "PBE+D3 relaxation (17 atoms, 5×5×5 k-mesh, spin-polarised, 5 steps): 12 s on 16 vCPUs (AMD EPYC).", "PBE+D3 single point with band energies (17 atoms, 6×6×6 k-mesh, bands at 35 k-points, spin-polarised): 22 s on 16 vCPUs (AMD EPYC).", "s-dftd3, D3 dispersion energies at several volumes (17 atoms): 1 s on 4 vCPUs (Intel Xeon).", "Together these used 37 vCPU-minutes."]}}